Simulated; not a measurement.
{"formula": "VMnGa5", "space_group": "Cmmm", "property": "magnetocrystalline anisotropy and orbital moments", "method": {"name": "r²SCAN with spin–orbit coupling, in the projected form, by second variation, summed by tetrahedra", "program": "dft", "known_error": "On 20 ferromagnetic metals in our tests, given their measured structures and orders, it had the measured easy direction for 16 and the anisotropy constant within a factor of two for 10, but another order can reverse its sign. r²SCAN has no unique form for spins that can tilt. On 60 random magnets with small cells, in the DFT code but with smearing, older PAW data and coarser k-meshes, the spin–orbit part in its multicollinear form, which we trust less, differed from the projected form's by a median of 21%, and had the other sign for 6. In the projected form, second variation came within 10% of self-consistent runs for 56 of the 58 of those that had both."}, "notes": ["The anisotropy field is 2K/M, the magnetic hardness is √(K/μ₀M²), and the bound on the energy product is for a coercivity as large as that field.", "The anisotropy is for 0 K, and includes the dipolar energy. We haven't tested the orbital moments against measurements.", "An element's sites are numbered as they come in the structure.", "The remaining notes are on the crystal's structure and ground state.", "r²SCAN can give a metal moments that are too large, or that the real one lacks, and can choose the wrong order."], "values": {"anisotropy_constant_MJ_per_m3": 0.036, "anisotropy_energy_meV_per_magnetic_atom": 0.023, "easy_axis": "a", "hard_axis": "c", "direction_is_clear_of_the_k_point_error": true, "anisotropy_field_T": 0.28, "magnetic_hardness_parameter": 0.65, "bound_on_the_energy_product_kJ_per_m3": 21, "spin_magnetisation_T": 0.33, "orbital_moments_μB": {"spins along a": {"V": -0.003, "Mn": 0.021}, "spins along b": {"V": 0.0, "Mn": 0.016}}}, "structure": {"cell": {"a": 12.538, "b": 12.514, "c": 2.676}, "sites": [["V", "4g", 0.1797, 0, 0], ["Mn", "4i", 0, 0.32, 0], ["Ga", "2c", 0.5, 0, 0.5], ["Ga", "2d", 0, 0, 0.5], ["Ga", "8q", 0.1171, 0.1785, 0.5], ["Ga", "8q", 0.1784, 0.3836, 0.5]], "relaxed_in": "r²SCAN", "starting_structure": "a calculated one from the Materials Project"}, "ground_state": {"method": "r²SCAN", "program": "dft", "energy_above_hull_meV_per_atom": 27, "magnetic_order": "ferromagnetic"}, "notes_on_the_results": {"notes": ["Spin–orbit coupling is added to the collinear state by second variation. In r²SCAN the spin moments within atomic spheres are V 0.20, Mn 3.01, Ga1 −0.09, Ga3 −0.05, Ga4 −0.05 μB.", "The easiest direction is a. Spins along b cost 0.0234 meV per magnetic atom more, and along c, the hardest, 0.1973. The barrier between the first two is K = 0.0357 MJ/m³, to within about 0.0094 from the k-points and how they are summed.", "In meV per magnetic atom, the energy along b less that along a is made of +0.0180 from spin–orbit coupling in second variation with smearing, +0.0099 from removing the smearing and −0.0045 from the dipolar fields between the atoms (without a sample's shape). Half the change in each element's spin–orbit energy is V +0.0075, Mn +0.0242, Ga −0.0145. That splits what two elements cause together equally between them, and would add up to the first part if second order were exact. The shares leave out what removing the smearing adds, so they are at best a rough guide to which element causes the anisotropy.", "Orbital moments are means over a site's atoms, projected on orthogonalised (Löwdin) atomic orbitals, in second variation, and positive where parallel to the atom's spin.", "The dipolar part is summed over the spin density of the run without spin–orbit coupling. It leaves out each atom's field on itself, taking an atom to be all the points that lie nearest to it. With touching spheres as the atoms, it would be −0.0037 meV per magnetic atom, in place of −0.0045.", "In its projected form, r²SCAN sees the spin density only along the direction that is being tested, so a tilt of the spins away from that direction has no exchange field.", "The finest k-mesh has 1,680 points. The directions' energies are summed on it by tetrahedra, which have no smearing but converge more slowly with the k-mesh. The density, the spin and orbital moments and the elements' shares have a Gaussian smearing of 0.1 eV. The PAW data and the cutoff, of 528 eV, are the defaults of the DFT code."]}, "run_times": {"this_property": ["r²SCAN single point (14 atoms, 210 k-points, spin-polarised): 27 s on 8 vCPUs (Intel Xeon).", "NumPy and SciPy, dipolar sum over the spin density: 7 s on 8 vCPUs (Intel Xeon).", "r²SCAN single point with force-theorem magnetic anisotropy, continued from the converged state (14 atoms, 210 k-points, 1,680-point k-mesh for the non-self-consistent bands, spin-polarised): 5.3 min on 8 vCPUs (Intel Xeon).", "Together these used 47 vCPU-minutes."]}}